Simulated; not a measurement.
{"formula": "LaHfSe3", "space_group": "C2/m", "property": "Bader charges", "method": {"name": "r²SCAN+rVV10, with Bader's analysis of the density", "program": "our DFT code", "known_error": "In our tests on over 100 crystals, our DFT code's and VASP's mean charges of an element differed by 0.01 e in the median, and by about 0.3 e at most, in perchlorates, where our DFT code's match a calculation with all the electrons."}, "notes": ["Sites are numbered by element in the order of the structure's list, and are given only where an element's atoms differ by 0.05 e or more.", "A Bader charge is not an oxidation state: in a salt it's usually smaller, and in an alloy it also counts how the atoms share the space.", "Our own script averages the atoms' charges, and gives any maximum of the density on a bond between two like atoms of a non-metal or metalloid to those atoms.", "Electrons between the atoms, as in an electride, count as an atom's unless the density has a maximum there.", "The values leave out spin–orbit coupling."], "caution": "The crystal's structure or ground state is in some doubt; see the notes after the results.", "structure": {"cell": {"a": 15.034, "b": 3.921, "c": 8.707, "beta": 91.14}, "sites": [["La", "4i", 0.1075, 0, 0.4066], ["Hf", "4i", 0.3066, 0, 0.1421], ["Se", "4i", 0.1349, 0, 0.0406], ["Se", "4i", 0.2486, 0, 0.6679], ["Se", "4i", 0.4528, 0, 0.3257]], "relaxed_in": "r²SCAN+rVV10", "starting_structure": "a calculated one from the Alexandria database"}, "values": {"mean_charges_e": {"La": 1.7, "Hf": 1.93, "Se": -1.21}, "charges_of_unlike_sites_e": {"Se1": -1.19, "Se2": -1.24, "Se3": -1.2}, "mean_basin_volumes_Å3": {"La": 21.5, "Hf": 14.1, "Se": 30.9}}, "ground_state": {"method": "r²SCAN+rVV10", "program": "our DFT code", "energy_above_hull_meV_per_atom": 87, "magnetic_order": "antiferromagnetic", "kind_of_order_is_decided_in_this_method": false}, "notes_on_the_results": {"notes": ["The remaining notes are on the crystal's structure and ground state.", "The magnetic order is undecided, since the lowest states are too close to rank with confidence. DFT often gives a metal weak moments that the real one lacks, so this one's may not be real."]}, "run_times": {"this_property": ["Our DFT code, r²SCAN+rVV10 single point with Bader charges (20 atoms, 216 k-points, spin-polarised): 3.5 min on 16 vCPUs (Intel Xeon)."]}}